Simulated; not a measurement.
{"formula": "C", "space_group": "P6_3/mmc", "property": "relaxed structure and ground state", "method": {"name": "PBEsol", "program": "dft", "in_general": "The crystal is relaxed with density functional theory in a plane-wave PAW code, using PBEsol, a GGA functional, with spin. DFT starts from a learned potential's guess (PET-MAD or PET-OMat) where that lies near the starting structure, and from the starting structure too where the guess goes far. A few collinear magnetic orders are tried wherever a moment survives, and the relaxation keeps the starting symmetry unless such an order lowers it. All this is at 0 K, for perfectly ordered crystals, without zero-point energy, spin–orbit coupling, a Hubbard U or long-range dispersion forces."}, "values": {"volume_Å3_per_atom": 9.53, "density_g_per_cm3": 2.09, "formation_energy_eV_per_atom": 0.0, "band_gap_eV": 0.0, "magnetic_order": "none"}, "structure": {"cell": {"a": 2.459, "c": 7.283}, "sites": [["C", "2b", 0, 0, 0.25], ["C", "2c", "1/3", "2/3", 0.25]], "relaxed_in": "PBEsol", "starting_structure": "a measured one from the Crystallography Open Database", "before_relaxation": {"space_group": "P6_3/mmc", "cell": {"a": 2.464, "c": 6.711}, "sites": [["C", "2b", 0, 0, 0.25], ["C", "2c", "1/3", "2/3", 0.25]]}}, "measured": ["Measured at an unlisted temperature: a = 2.464 Å and c = 6.711 Å (Trucano and Chen, Nature, 1975; COD 9011577). The relaxed volume is 8.1% larger."], "notes_on_the_results": {"notes": ["Relaxed C: space group P6_3/mmc, 4 atoms in the primitive cell, 9.53 Å³ per atom, 2.09 g/cm³", "Neighbours: C1 has 3 C at 1.42 Å. C2 has 3 C at 1.42 Å.", "The strongest bonds, judged by their lengths, form layers, and the shortest contact between those is C–C at 3.64 Å.", "DFT ends in this structure both from the starting structure and from a learned potential's guess.", "Formation energy: 0.000 eV per atom, from graphite (space group P6_3/mmc).", "Magnetism: no moments survive from a start with parallel spins.", "Band gap (PBEsol): none, or under 0.05 eV, as the valence and conduction bands touch or nearly do. The density of states at the Fermi level, averaged over about 0.1 eV, is under 0.02 per eV per atom."]}, "run_times": {"this_calculation": ["PBEsol single point, 2 runs (4 atoms, spin-polarised): 1 s (243 k-points) and 1 s (324 k-points) on 4 vCPUs (AMD EPYC).", "PBEsol relaxation, 4 runs (4 atoms): from 2 s (484 k-points, 5 steps) to 10 s (6,561 k-points, 6 steps) on 4 vCPUs (AMD EPYC), summing to 20 s.", "PBEsol single point with band energies, 4 runs (4 atoms, 1,536 k-points): from 1 s (bands at 12 k-points) to 5 s (bands at 1,310 k-points) on 4 vCPUs (AMD EPYC), summing to 10 s.", "Together these used 2.1 vCPU-minutes."]}}